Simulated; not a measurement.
{"series": "Rh(CH2CHCHCH)* → Rh* + CH2CHCHCH*, on the clean faces of conductors", "what_changes": "the face", "about": "These values are gathered from the members' own records, and the series may have further members that aren't given here. A pair of members is compared in the methods that have both. The methods disagree on it if two put it in opposite orders, each by more than any stated margin, and it's otherwise too close to tell if one is within that margin. Signs are counted likewise. A percentage is null where the mean size is within the margin. Agreement between methods doesn't show that they're right.", "quantities": [{"quantity": "the reaction's energy, in eV", "methods_and_checks": ["Plane-wave PAW DFT. rev-vdW-DF2 made the structures and vibrations, from starts that learned potentials proposed, and r²SCAN+rVV10, optB88-vdW and RPBE are single points on those structures. optB88-vdW is close kin to rev-vdW-DF2, so their agreement shows little, and RPBE has no dispersion, so it binds large fragments too weakly. A star marks what is adsorbed. Each fragment is alone in its cell on a clean face, where a film that grows is crowded and rough. Energies are electronic, with no zero-point energy unless they say so. Against 9 binding energies of H, O and small molecules on Ru, Rh and Ir, derived from measurements, the mean absolute error was 0.33 eV (29% of the mean size) in rev-vdW-DF2, 0.49 (43%) in r²SCAN+rVV10, 0.33 (29%) in optB88-vdW and 0.29 (25%) in RPBE. In rev-vdW-DF2, all of them were too strong. RPBE's error is mostly that of NH₃ and two alkanes, which it binds too weakly or not at all. In rev-vdW-DF2, 7 differences between them of over 0.2 eV (0.61 on average) were 25% off, and 100% had the right sign. So rev-vdW-DF2 missed our pass mark (0.2 eV and 25%, with differences under 50% off and 85% right in sign). Trends between faces are barely tested. No measured case had a halogen, a precursor or a large ligand, or was on Mo or a compound. In all 26 whole reactions that were checked against tabulated enthalpies (of metal halides, carbonyls and RuO₄), all four methods put the way from the gaseous precursor to the film too far uphill, by a mean 1.6 to 1.9 eV a molecule (47% to 57% of the mean size). Their spread doesn't show this error, and how it's shared among the steps is unknown."], "members": [{"member": "Rh(100)", "rev-vdW-DF2": -0.07, "r²SCAN+rVV10": -0.06, "optB88-vdW": -0.11, "RPBE": -0.01}, {"member": "Rh(111)", "rev-vdW-DF2": 0.23, "r²SCAN+rVV10": 0.28, "optB88-vdW": 0.24, "RPBE": 0.22}], "agreement": {"margin": 0.05, "all methods but RPBE": {"on_each_member's_sign": {"agree": 2, "disagree": 0}, "on_each_pair's_order": {"agree": 1, "disagree": 0}}, "all methods": {"on_each_member's_sign": {"agree": 1, "disagree": 0, "too_close_to_tell": 1}, "on_each_pair's_order": {"agree": 1, "disagree": 0}}, "r²SCAN+rVV10 against rev-vdW-DF2": {"on_each_member's_sign": {"agree": 2, "disagree": 0}, "on_each_pair's_order": {"agree": 1, "disagree": 0}, "mean_difference": 0.03, "mean_absolute_difference_as_percent_of_the_mean_size": 20.0, "mean_absolute_difference_in_changes_between_members_as_percent_of_their_mean_size": 13.3}, "optB88-vdW against rev-vdW-DF2": {"on_each_member's_sign": {"agree": 2, "disagree": 0}, "on_each_pair's_order": {"agree": 1, "disagree": 0}, "mean_difference": -0.015, "mean_absolute_difference_as_percent_of_the_mean_size": 16.7, "mean_absolute_difference_in_changes_between_members_as_percent_of_their_mean_size": 16.7}, "RPBE against rev-vdW-DF2": {"on_each_member's_sign": {"agree": 1, "disagree": 0, "too_close_to_tell": 1}, "on_each_pair's_order": {"agree": 1, "disagree": 0}, "mean_difference": 0.025, "mean_absolute_difference_as_percent_of_the_mean_size": 23.3, "mean_absolute_difference_in_changes_between_members_as_percent_of_their_mean_size": 23.3}}}, {"quantity": "the barrier, as the rise from the reactants to the highest of them, the top and the products, in eV", "methods_and_checks": ["Plane-wave PAW DFT. rev-vdW-DF2 made the structures and vibrations, from starts that learned potentials proposed, and r²SCAN+rVV10, optB88-vdW and RPBE are single points on those structures. optB88-vdW is close kin to rev-vdW-DF2, so their agreement shows little, and RPBE has no dispersion, so it binds large fragments too weakly. A star marks what is adsorbed. Each fragment is alone in its cell on a clean face, where a film that grows is crowded and rough. Energies are electronic, with no zero-point energy unless they say so. Against 15 barriers of small molecules on Ru, Rh, Ir and NiAl, derived from measurements (three are those of functionals that match molecular beams, one of them RPBE), the mean absolute error was 0.41 eV (46% of the mean size) in rev-vdW-DF2, 0.50 (55%) in r²SCAN+rVV10, 0.35 (39%) in optB88-vdW and 0.16 (18%) in RPBE. On average rev-vdW-DF2 put the 7 from the gas 0.56 eV (77%) too low, the 5 splittings on the surface 0.29 eV (31%) too low and the 3 recombinations 0.28 eV (22%) too high. In rev-vdW-DF2, 29 differences between them of over 0.2 eV (0.87 on average) were 58% off, and 86% had the right sign. So rev-vdW-DF2 missed our pass mark (0.2 eV and 25%, with differences under 50% off and 85% right in sign). RPBE met it. Trends between faces are barely tested. No measured case had a halogen, a precursor or a large ligand, or was on Mo or a silicide. In all 26 whole reactions that were checked against tabulated enthalpies (of metal halides, carbonyls and RuO₄), all four methods put the way from the gaseous precursor to the film too far uphill, by a mean 1.6 to 1.9 eV a molecule (47% to 57% of the mean size). Their spread doesn't show this error, and how it's shared among the steps is unknown."], "members": [{"member": "Rh(100)", "rev-vdW-DF2": 0.3, "r²SCAN+rVV10": 0.28, "optB88-vdW": 0.3, "RPBE": 0.44}, {"member": "Rh(111)", "rev-vdW-DF2": 0.53, "r²SCAN+rVV10": 0.53, "optB88-vdW": 0.55, "RPBE": 0.6}], "agreement": {"margin": 0.05, "all methods but RPBE": {"on_each_member's_sign": {"agree": 2, "disagree": 0}, "on_each_pair's_order": {"agree": 1, "disagree": 0}}, "all methods": {"on_each_member's_sign": {"agree": 2, "disagree": 0}, "on_each_pair's_order": {"agree": 1, "disagree": 0}}, "r²SCAN+rVV10 against rev-vdW-DF2": {"on_each_member's_sign": {"agree": 2, "disagree": 0}, "on_each_pair's_order": {"agree": 1, "disagree": 0}, "mean_difference": -0.01, "mean_absolute_difference_as_percent_of_the_mean_size": 2.4, "mean_absolute_difference_in_changes_between_members_as_percent_of_their_mean_size": 8.7}, "optB88-vdW against rev-vdW-DF2": {"on_each_member's_sign": {"agree": 2, "disagree": 0}, "on_each_pair's_order": {"agree": 1, "disagree": 0}, "mean_difference": 0.01, "mean_absolute_difference_as_percent_of_the_mean_size": 2.4, "mean_absolute_difference_in_changes_between_members_as_percent_of_their_mean_size": 8.7}, "RPBE against rev-vdW-DF2": {"on_each_member's_sign": {"agree": 2, "disagree": 0}, "on_each_pair's_order": {"agree": 1, "disagree": 0}, "mean_difference": 0.105, "mean_absolute_difference_as_percent_of_the_mean_size": 25.3, "mean_absolute_difference_in_changes_between_members_as_percent_of_their_mean_size": 30.4}}}]}